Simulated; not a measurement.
{"series": "Adatoms on Cu(100) with a quarter monolayer of S", "what_changes": "the adatom", "about": "These values are gathered from the members' own records, and the series may have further members that aren't given here. A pair of members is compared in the methods that have both. The methods disagree on it if two put it in opposite orders, each by more than any stated margin, and it's otherwise too close to tell if one is within that margin. Signs are counted likewise. A percentage is null where the mean size is within the margin. Agreement between methods doesn't show that they're right.", "quantities": [{"quantity": "barrier for hopping, in the easiest direction, in eV", "methods_and_checks": ["Plane-wave PAW in the DFT code. Sites and paths were searched on a learned potential that was corrected to each member's first method, and were converged in every semilocal one, while any hybrid's values are single points. A barrier for hopping is the highest saddle on the lowest route that was found from the adatom's lowest site to a copy of it, less that site's energy. On flat faces, mostly of metals, r²SCAN+rVV10's barriers have a median error of 26% against 87 measurements, which misses our mark of 20%. No strained, capped, alloyed or partly covered metal was among them."], "members": [{"member": "Co", "r²SCAN+rVV10": 0.896, "PBEsol": 1.321, "RPBE": 1.012}, {"member": "Cu", "r²SCAN+rVV10": 0.808, "PBEsol": 0.822, "RPBE": 0.699}, {"member": "Mo", "note": "Its own record lists a doubt, and the adatom is only metastable on the surface.", "r²SCAN+rVV10": 0.804, "PBEsol": 0.863, "RPBE": 0.648}, {"member": "Ru", "note": "Its own record lists a doubt.", "r²SCAN+rVV10": 1.149, "PBEsol": 1.565, "RPBE": 1.287}], "agreement": {"margin": 0.02, "all methods": {"on_each_member's_sign": {"agree": 4, "disagree": 0}, "on_each_pair's_order": {"agree": 5, "disagree": 1}}, "PBEsol against r²SCAN+rVV10": {"on_each_member's_sign": {"agree": 4, "disagree": 0}, "on_each_pair's_order": {"agree": 5, "disagree": 0, "too_close_to_tell": 1}, "mean_difference": 0.228, "mean_absolute_difference_as_percent_of_the_mean_size": 25.0, "mean_absolute_difference_in_changes_between_members_as_percent_of_their_mean_size": 141.6}, "RPBE against r²SCAN+rVV10": {"on_each_member's_sign": {"agree": 4, "disagree": 0}, "on_each_pair's_order": {"agree": 5, "disagree": 0, "too_close_to_tell": 1}, "mean_difference": -0.00275, "mean_absolute_difference_as_percent_of_the_mean_size": 14.2, "mean_absolute_difference_in_changes_between_members_as_percent_of_their_mean_size": 98.6}}}, {"quantity": "adsorption energy, in eV", "methods_and_checks": ["Plane-wave PAW in the DFT code. Sites and paths were searched on a learned potential that was corrected to each member's first method, and were converged in every semilocal one, while any hybrid's values are single points. An adsorption energy is from the clean slab and the free atom, and is negative where the atom binds. Against 26 measured adsorption energies of metal atoms, nearly all on metals, r²SCAN+rVV10's median error is 26% (0.53 eV; always guessing the measured median gives 15%), and it binds too strongly in 21. That misses our mark of 10%."], "members": [{"member": "Co", "r²SCAN+rVV10": -3.796, "PBEsol": -4.387, "RPBE": -3.072}, {"member": "Cu", "r²SCAN+rVV10": -3.517, "PBEsol": -3.442, "RPBE": -2.464}, {"member": "Mo", "note": "Its own record lists a doubt, and the adatom is only metastable on the surface.", "r²SCAN+rVV10": -3.484, "PBEsol": -4.299, "RPBE": -3.068}, {"member": "Ru", "note": "Its own record lists a doubt.", "r²SCAN+rVV10": -4.409, "PBEsol": -5.34, "RPBE": -3.761}, {"member": "W", "note": "Its own record lists a doubt, and the adatom is only metastable on the surface. A rearranged structure has an adsorption energy of -5.18 eV in r²SCAN+rVV10.", "r²SCAN+rVV10": -4.732, "PBEsol": -5.521, "RPBE": -4.559}], "agreement": {"margin": 0.02, "all methods": {"on_each_member's_sign": {"agree": 5, "disagree": 0}, "on_each_pair's_order": {"agree": 8, "disagree": 1, "too_close_to_tell": 1}}, "PBEsol against r²SCAN+rVV10": {"on_each_member's_sign": {"agree": 5, "disagree": 0}, "on_each_pair's_order": {"agree": 9, "disagree": 1}, "mean_difference": -0.61, "mean_absolute_difference_as_percent_of_the_mean_size": 16.1, "mean_absolute_difference_in_changes_between_members_as_percent_of_their_mean_size": 66.0}, "RPBE against r²SCAN+rVV10": {"on_each_member's_sign": {"agree": 5, "disagree": 0}, "on_each_pair's_order": {"agree": 8, "disagree": 1, "too_close_to_tell": 1}, "mean_difference": 0.603, "mean_absolute_difference_as_percent_of_the_mean_size": 15.1, "mean_absolute_difference_in_changes_between_members_as_percent_of_their_mean_size": 61.0}}}]}